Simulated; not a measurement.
{"material": "Pnma Ir₂Si(010) on Cmcm TiSi₂(021)", "family": "joints between two conductors", "design": {"substrate": "TiSi2 Cmcm", "film": "Ir2Si", "fit": 1}, "method": "One abrupt interface between two stoichiometric slabs in vacuum, at 0 K, with the film strained to the substrate. Indices are on the axes of each space group's standard setting. Each crystal was relaxed beforehand in r²SCAN+rVV10 in VASP. The learned potential PET-MAD ranked its faces and endings, and with D3 chose the arrangement, and but for magnetic metals and some other magnets set the film's thinning and inner displacements and each slab's far face, which DFT holds as they are. r²SCAN+rVV10 in our DFT code (PAW, 480 eV, dipole correction) relaxed up to 6 Å on each side of the interface, and the same atoms of each slab alone, for up to three pairs of endings. The values are those of the pair with the highest work of separation less the cost of its two cuts, which is the potential's less what the bare slabs gain in DFT.", "check_against_measurements": {"summary": "The works were compared with published values for 30 pairs. The 6 pairs of solid elements, whose values rest on estimated surface energies, were 0.27 J/m² off (root mean square), but the 24 of a metal on a carbide, nitride or boride, mostly measured as liquid drops and then raised by 28% (the median by which the solid metals' calculated surface energies exceed their liquids' measured surface tensions), were 1.3 J/m² too high on average, and their differences hardly beat predicting none (1.15 against 1.26 J/m²). The work functions of 41 faces, nearly all of elements, were 0.31 eV off, and 0.11 eV too low on average. Works between other compounds, and the distance, are unchecked. About a fifth of the library was added after this comparison: most of its magnets, ordered alloys and semimetals, every crystal of over 24 atoms, and those with Pr, Nd or a noble gas.", "properties": {"work of separation": {"bar": "missed, with an error in a change of 1.18 J/m², against a bar of 0.45 and 1.44 for predicting no change", "least_change_taken_as_resolved": "1.45 J/m²"}, "contact potential": {"bar": "missed, with an error in a change of 0.41 eV, against a bar of 0.30 and 0.82 for predicting no change", "least_change_taken_as_resolved": "0.45 eV"}}}, "warnings": ["Nothing tests how far the two crystals would react in time, or whether this interface could be grown. Other faces, endings or oxygen contents can give very different values."], "substrate": {"formula": "TiSi2", "space_group": "Cmcm", "lattice_lengths_A": [3.522, 13.501, 3.563], "face": "(021)", "cells_in_the_ending": 1, "outer_planes_before_relaxing": "Si, Si at 0.4 Å, Ti₂ at 1.2 Å, Si at 1.9 Å", "on_the_relaxed_bare_face": "each element's outermost atom lies at a depth of 0.0 Å for Si and 1.0 Å for Ti", "bare_work_function_eV": 4.9}, "film": {"formula": "Ir2Si", "space_group": "Pnma", "lattice_lengths_A": [5.265, 3.976, 7.646], "face": "(010)", "cells_in_the_ending": 1, "outer_planes_before_relaxing": "Ir₄Si₂, Ir₄Si₂ at 2.0 Å", "on_the_relaxed_bare_face": "each element's outermost atom lies at a depth of 0.0 Å for Si and 0.1 Å for Ir", "note": "The lattice lengths are the unstrained crystal's, and the bare levels the strained film's.", "bare_work_function_eV": 5.2}, "fit": "2 cells of Ir₂Si(010) on 3 of TiSi₂(021), with [101] along [31-2], in 80.7 Å² and 144 atoms; the film is strained by +0.4% and −0.2% in the plane and +0.2% along its normal", "values": {"work_of_separation_J_per_m2": 3.99, "shortest_distance_across_A": 2.25, "contact_potential_eV": 0.3}, "standard_errors": {}, "definitions": {"work_of_separation_J_per_m2": "The energy to part the interface into two relaxed slabs, with the film still strained.", "shortest_distance_across_A": "The shortest distance between an atom of the substrate and one of the film.", "contact_potential_eV": "The film's work function less the substrate's, on the bare faces that join."}, "search": ["the learned potential PET-MAD, with D3's dispersion, relaxed 32 placings, and has a work of separation of 4.32 J/m² for this one", "TiSi₂ ends, before relaxing and in one cell of its face, in Si, Si at 0.4 Å, Ti₂ at 1.2 Å, Si at 1.9 Å", "Ir₂Si ends, before relaxing and in one cell of its face, in Ir₄Si₂, Ir₄Si₂ at 2.0 Å"], "other_endings": [], "bonding": "shortest distance across 2.25 Å (Ir–Si, the film's atom first); contacts within 1.17 times their covalent radii and 0.7 Å of both atoms' shortest: Ir–Si 16.1 per nm² at 2.25–2.50 Å, Si–Si 3.7 per nm² at 2.38–2.44 Å, Si–Ti 3.7 per nm² at 2.70–2.97 Å, Ir–Ti 3.7 per nm² at 2.86–3.03 Å", "structure": {"cell_A": [[5.284, 7.633, 0.0], [-5.284, 7.633, 0.0], [0.0, 0.0, 38.4]], "symbols": "Si Si Ti Ti Si Si Si Si Ti Ti Si Si Si Si Ti Ti Si Si Si Si Ti Ti Si Si Si Si Ti Ti Si Si Si Si Ti Ti Si Si Si Si Ti Ti Si Si Si Si Ti Ti Si Si Si Si Ti Ti Si Si Si Si Ti Ti Si Si Si Si Ti Ti Si Si Si Si Ti Ti Si Si Ir Ir Ir Ir Si Si Ir Ir Ir Ir Si Si Ir Ir Ir Ir Si Si Ir Ir Ir Ir Si Si Ir Ir Ir Ir Si Si Ir Ir Ir Ir Si Si Ir Ir Ir Ir Si Si Ir Ir Ir Ir Si Si Ir Ir Ir Ir Si Si Ir Ir Ir Ir Si Si Ir Ir Ir Ir Si Si Ir Ir Ir Ir Si Si", "substrate_atoms": 72, "positions_from_the_learned_potential_A": [[1.76, 10.29, 7.59], [-3.52, 6.15, 7.95], [-0.0, 8.67, 8.64], [-0.0, 11.91, 8.87], [0.0, 14.5, 9.47], [1.76, 10.08, 9.9], [1.76, 12.31, 10.69], [0.0, 7.74, 11.09], [-0.0, 10.3, 11.76], [-0.0, 13.61, 12.03], [1.76, 8.54, 12.65], [1.76, 11.66, 13.02], [-3.52, 6.25, 13.86], [-0.01, 9.36, 14.23], [-0.03, 11.91, 14.85], [0.01, 15.23, 15.13], [1.77, 10.17, 15.76], [-3.56, 5.6, 16.11], [-0.01, 7.86, 17.0], [-0.02, 10.96, 17.33], [-0.05, 13.58, 17.9], [1.75, 9.24, 18.15], [1.74, 11.81, 18.71], [-3.63, 7.01, 19.36], [-1.76, 10.29, 7.59], [3.52, 6.15, 7.95], [-3.52, 8.67, 8.64], [1.76, 4.28, 8.87], [1.76, 6.87, 9.47], [-1.76, 10.08, 9.9], [-1.76, 12.31, 10.69], [-3.52, 7.74, 11.09], [1.76, 2.67, 11.76], [1.76, 5.97, 12.03], [-1.76, 8.54, 12.65], [-1.76, 11.66, 13.02], [3.52, 6.25, 13.86], [-3.52, 9.36, 14.23], [1.77, 4.28, 14.87], [1.76, 7.6, 15.13], [-1.79, 10.13, 15.83], [3.51, 5.64, 16.14], [-3.53, 7.8, 17.07], [1.77, 3.39, 17.44], [1.83, 5.97, 17.98], [-1.8, 9.18, 18.36], [-1.69, 11.83, 18.83], [3.58, 7.76, 19.27], [-0.0, 2.65, 7.59], [-0.0, 6.15, 7.95], [3.52, 8.67, 8.64], [-1.76, 4.28, 8.87], [-1.76, 6.87, 9.47], [-0.0, 2.44, 9.9], [-0.0, 4.68, 10.69], [3.52, 7.74, 11.09], [-1.76, 2.67, 11.76], [-1.76, 5.97, 12.03], [-0.0, 0.9, 12.65], [-0.0, 4.03, 13.02], [0.0, 6.25, 13.86], [3.54, 9.36, 14.22], [-1.74, 4.29, 14.85], [-1.77, 7.59, 15.13], [0.02, 2.52, 15.81], [0.05, 5.62, 16.14], [3.55, 7.88, 16.97], [-1.73, 3.36, 17.34], [-1.77, 5.94, 17.77], [0.07, 1.64, 18.32], [-0.07, 4.31, 18.9], [0.02, 7.24, 19.25], [0.76, 10.04, 30.7], [3.4, 9.28, 30.7], [0.01, 14.82, 30.72], [-2.63, 4.5, 30.72], [-0.18, 12.27, 30.81], [-2.83, 7.04, 30.81], [0.97, 13.15, 28.78], [3.61, 6.17, 28.78], [1.73, 8.25, 28.76], [-0.91, 11.08, 28.76], [1.96, 10.82, 28.81], [-0.68, 8.51, 28.81], [0.73, 10.02, 26.83], [3.37, 9.3, 26.83], [-0.01, 14.84, 26.8], [-2.66, 4.48, 26.8], [-0.22, 12.34, 26.8], [-2.87, 6.98, 26.8], [0.95, 13.14, 24.79], [3.63, 6.25, 24.79], [1.74, 8.32, 24.8], [-0.88, 11.06, 24.82], [1.91, 10.82, 24.8], [-0.66, 8.5, 24.88], [0.74, 10.02, 22.78], [3.39, 9.27, 22.78], [0.02, 14.8, 22.65], [-2.67, 4.53, 22.83], [-0.27, 12.33, 22.75], [-2.88, 6.99, 22.78], [0.93, 12.78, 20.7], [3.59, 5.92, 20.6], [1.71, 8.2, 20.77], [-1.25, 10.82, 20.87], [2.09, 10.6, 20.81], [-0.7, 8.58, 21.05], [0.76, 2.41, 30.7], [-1.88, 9.28, 30.7], [0.01, 7.19, 30.72], [2.66, 4.5, 30.72], [-0.18, 4.64, 30.81], [2.45, 7.04, 30.81], [0.97, 5.52, 28.78], [-1.67, 6.17, 28.78], [-3.55, 8.25, 28.76], [-0.91, 3.44, 28.76], [1.96, 3.18, 28.81], [4.6, 8.51, 28.81], [0.73, 2.39, 26.83], [-1.92, 9.3, 26.83], [-0.01, 7.2, 26.8], [2.63, 4.48, 26.8], [-0.22, 4.7, 26.8], [2.42, 6.98, 26.8], [0.98, 5.49, 24.86], [-1.67, 6.2, 24.81], [-3.61, 8.24, 24.84], [-0.97, 3.38, 24.84], [1.98, 3.15, 24.87], [4.57, 8.52, 24.79], [0.74, 2.41, 22.95], [-1.9, 9.3, 23.05], [0.04, 7.19, 22.86], [2.62, 4.52, 22.9], [-0.27, 4.77, 22.9], [2.48, 6.95, 22.73], [0.93, 5.54, 20.76], [-1.73, 6.29, 20.68], [-3.28, 8.71, 20.83], [-0.89, 3.51, 20.97], [1.71, 3.38, 20.93], [-0.37, 1.17, 20.92]], "relaxed_positions_A": [[1.76, 10.29, 7.59], [-3.52, 6.15, 7.95], [-0.0, 8.67, 8.64], [-0.0, 11.91, 8.87], [0.0, 14.5, 9.47], [1.76, 10.08, 9.9], [1.76, 12.31, 10.69], [0.0, 7.74, 11.09], [-0.0, 10.3, 11.76], [-0.0, 13.61, 12.03], [1.76, 8.54, 12.65], [1.76, 11.66, 13.02], [-3.52, 6.25, 13.86], [-0.01, 9.37, 14.25], [-0.02, 11.94, 14.86], [0.01, 15.24, 15.17], [1.76, 10.2, 15.8], [-3.56, 5.65, 16.13], [-0.02, 7.88, 17.06], [-0.05, 11.01, 17.4], [-0.06, 13.61, 17.94], [1.73, 9.27, 18.23], [1.71, 11.82, 18.78], [-3.58, 7.04, 19.38], [-1.76, 10.29, 7.59], [3.52, 6.15, 7.95], [-3.52, 8.67, 8.64], [1.76, 4.28, 8.87], [1.76, 6.87, 9.47], [-1.76, 10.08, 9.9], [-1.76, 12.31, 10.69], [-3.52, 7.74, 11.09], [1.76, 2.67, 11.76], [1.76, 5.97, 12.03], [-1.76, 8.54, 12.65], [-1.76, 11.66, 13.02], [3.52, 6.25, 13.86], [-3.53, 9.37, 14.26], [1.77, 4.3, 14.89], [1.75, 7.62, 15.16], [-1.79, 10.15, 15.85], [3.52, 5.67, 16.14], [-3.53, 7.84, 17.11], [1.76, 3.42, 17.52], [1.82, 5.98, 17.95], [-1.79, 9.19, 18.43], [-1.71, 11.89, 18.94], [3.53, 7.74, 19.32], [-0.0, 2.65, 7.59], [-0.0, 6.15, 7.95], [3.52, 8.67, 8.64], [-1.76, 4.28, 8.87], [-1.76, 6.87, 9.47], [-0.0, 2.44, 9.9], [-0.0, 4.68, 10.69], [3.52, 7.74, 11.09], [-1.76, 2.67, 11.76], [-1.76, 5.97, 12.03], [0.0, 0.9, 12.65], [0.0, 4.03, 13.02], [0.0, 6.25, 13.86], [3.53, 9.38, 14.25], [-1.76, 4.32, 14.87], [-1.77, 7.6, 15.16], [0.02, 2.55, 15.84], [0.02, 5.66, 16.14], [3.54, 7.9, 17.02], [-1.75, 3.4, 17.41], [-1.78, 5.97, 17.81], [0.04, 1.64, 18.39], [-0.08, 4.33, 18.97], [0.07, 7.22, 19.31], [0.8, 10.03, 30.8], [3.44, 9.27, 30.8], [0.05, 14.81, 30.82], [-2.59, 4.49, 30.82], [-0.14, 12.26, 30.91], [-2.79, 7.04, 30.91], [1.01, 13.14, 28.88], [3.65, 6.17, 28.88], [1.77, 8.24, 28.86], [-0.87, 11.07, 28.86], [2.0, 10.81, 28.91], [-0.64, 8.5, 28.91], [0.77, 10.01, 26.92], [3.41, 9.29, 26.93], [0.03, 14.83, 26.9], [-2.62, 4.47, 26.9], [-0.18, 12.33, 26.9], [-2.83, 6.97, 26.9], [1.01, 13.12, 24.89], [3.67, 6.23, 24.86], [1.78, 8.31, 24.9], [-0.83, 11.04, 24.91], [1.95, 10.8, 24.88], [-0.6, 8.51, 24.97], [0.76, 10.06, 22.83], [3.4, 9.26, 22.86], [0.08, 14.82, 22.82], [-2.6, 4.54, 22.91], [-0.25, 12.35, 22.84], [-2.82, 6.98, 22.9], [1.0, 12.81, 20.79], [3.67, 5.99, 20.73], [1.7, 8.23, 20.9], [-1.21, 10.84, 20.94], [2.14, 10.6, 20.85], [-0.67, 8.6, 21.1], [0.8, 2.4, 30.8], [-1.84, 9.27, 30.8], [0.05, 7.18, 30.82], [2.7, 4.49, 30.82], [-0.14, 4.63, 30.91], [2.49, 7.04, 30.91], [1.01, 5.51, 28.88], [-1.63, 6.17, 28.88], [-3.51, 8.24, 28.86], [-0.87, 3.43, 28.86], [2.0, 3.18, 28.91], [4.64, 8.5, 28.91], [0.77, 2.38, 26.92], [-1.88, 9.29, 26.93], [0.03, 7.2, 26.9], [2.67, 4.47, 26.9], [-0.18, 4.7, 26.9], [2.46, 6.97, 26.9], [1.01, 5.47, 24.95], [-1.63, 6.19, 24.92], [-3.57, 8.27, 24.95], [-0.94, 3.36, 24.93], [2.03, 3.13, 24.97], [4.61, 8.52, 24.88], [0.77, 2.42, 23.03], [-1.88, 9.31, 23.13], [0.02, 7.2, 22.96], [2.64, 4.5, 23.0], [-0.21, 4.77, 22.96], [2.46, 6.94, 22.83], [0.98, 5.53, 20.83], [-1.69, 6.3, 20.74], [-3.29, 8.66, 20.97], [-0.85, 3.47, 21.04], [1.74, 3.35, 21.03], [-0.38, 1.1, 21.0]], "largest_force_eV_per_A": 0.076}, "run_times": ["structure search with the learned potential PET-MAD and D3 (144 atoms): 218 s on 16 vCPUs (Intel Xeon).", "r²SCAN+rVV10 relaxation of a slab in our DFT code, 3 runs (72 to 144 atoms): 64 to 226 s each on 16 vCPUs (AMD EPYC).", "r²SCAN+rVV10 single point of a slab in our DFT code, 3 runs (72 to 144 atoms): 51 to 244 s each on 16 vCPUs (AMD EPYC)."]}